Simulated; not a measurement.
{"formula": "Cs2CoI5", "space_group": "I4mm", "property": "refractive index and optical absorption", "method": {"name": "r²SCAN+U+rVV10 by independent particles, moved to HSE06's gap, without excitons, local fields, phonons or spin–orbit coupling", "program": "dft", "known_error": "In our test on PbTe, whose gap spin–orbit coupling nearly closes, this method falsely made it a solar cell of 28% efficiency."}, "notes": ["Spin–orbit coupling, which is left out, may change the gap and this spectrum.", "HSE06 can hold up moments and open a false gap in a compound that is really a metal, as many with one d electron or a mixed valence are.", "The onsets share the error of HSE06's gap. In our tests on 44 magnetic insulators of 3d metals, HSE06 missed the measured gap, mostly an edge of absorption, by 0.7 eV on average, and was usually too wide.", "Coordinates of k are in the reciprocal axes of the conventional cell.", "The remaining notes are on the crystal's structure and ground state.", "In our tests on five chlorides and bromides, the gap in r²SCAN with a U was up to 1.5 eV too narrow.", "With spin–orbit coupling a gap in r²SCAN+U+rVV10 is usually too narrow, so it needn't be nearer the real one than the gap without.", "r²SCAN+U+rVV10 can choose the wrong magnetic order, or give one to a crystal that really has none."], "caution": "Some of these results are doubtful; see the notes after them.", "values": {"refractive_index_at_long_wavelengths": 3.32, "electronic_permittivity": 11.1, "refractive_index_at_589_nm": 1.8, "refractive_index_at_589_nm_by_polarisation": {"across c": 1.8, "along c": 1.82}, "birefringence_at_long_wavelengths": 1.296, "birefringence_at_589_nm": 0.042, "abbe_number": null, "onset_of_direct_absorption_at_1_per_μm_eV": 0.46, "onset_above_band_gap_eV": 0.06, "onset_of_direct_absorption_at_10_per_μm_eV": 0.62, "direct_absorption_at_589_nm_per_μm": 4.3, "efficiency_of_an_ideal_solar_cell_0.5_μm_thick_by_direct_absorption_percent": 9.6}, "structure": {"cell": {"a": 8.278, "c": 10.48}, "sites": [["Cs", "4b", 0, 0.5, 0], ["Co", "2a", 0, 0, 0.2061], ["I", "2a", 0, 0, 0.9489], ["I", "8c", 0.2251, 0.2251, 0.2515]], "relaxed_in": "r²SCAN+U+rVV10 (U = 2.3 eV on Co)", "starting_structure": "a guess, made by putting other elements into a known structure and scaling its cell"}, "ground_state": {"method": "r²SCAN+U+rVV10", "program": "dft", "energy_above_hull_meV_per_atom": 97, "magnetic_order": "ferromagnetic"}, "notes_on_the_results": {"notes": ["Spin–orbit coupling takes much of r²SCAN+U+rVV10's gap, so this spectrum, which lacks it, may be far from the real one.", "Every transition is moved up by 0.24 eV, which makes the least direct gap 0.46 eV, as in HSE06. The band gap in HSE06 is 0.40 eV, and without phonons nothing is absorbed between the two.", "The transition across r²SCAN+U+rVV10's least direct gap, at the zone-boundary point k = (0.5, 0.5, 0), is weak: its Kane energy 2|p|²/m is 0.44 eV, as a mean over polarisations (0.67 across c and 0.00 along c). No transition at that point up to 3.0 eV higher has a mean Kane energy of 1 eV.", "Some polarisation reaches 1 per μm at 0.46 eV, and at 0.60 eV all of them do, a spread of 0.14 eV. By axis, it is first reached at 0.46 eV across c and 0.60 eV along c.", "Up to 7 eV, the mean ε₂, smoothed by 0.1 eV, has peaks of 14 at 0.8 eV, 0.87 at 2.2 eV and 2.5 at 3.0 eV.", "Light of 589 nm lies above the direct gap, so the index there is the real part of a complex one, which we haven't tested and which can change fast with the wavelength. The mean index rises by 0.6065 from 656 to 486 nm, for an Abbe number of 1.3, which doesn't count, since the crystal absorbs at or near those wavelengths.", "Sunlight (AM1.5G) offers 66.9 mA/cm² above the band gap of 0.40 eV, of which a film 500 nm thick on a mirror, with no reflection at its front, absorbs 66.1 by direct transitions. With only the radiative loss of a perfect absorber with that gap, a film's efficiency would be 9.6%. That is as uncertain as the absorption near the edge.", "The shift exceeds the gap that it corrects, so the strength of the absorption near the edge is uncertain. Where that absorption is strong, the index is uncertain too, even at long wavelengths. In a magnet one shift for all transitions is crude, and those within an ion's own shell, which colour many such crystals, are missing. Its magnetic order, with its orbitals, has less symmetry than the given structure, and so adds to any difference between polarisations. Domains, or warmth, would average that part out. If p, d or f levels of I form a band edge, spin–orbit coupling mixes them, which can brighten a weak or forbidden transition, though not one that parity forbids, and can shrink the spread between polarisations.", "The order of its spins splits polarisations that the given structure makes alike, so the spread of the onsets is unsure, and the birefringence may owe something to that order."]}, "run_times": {"this_property": ["HSE06 single point with band energies, 3 runs (8 atoms, 3×3×3 k-mesh, spin-polarised): from 62 s to 2.6 min (both of those: bands at 7 k-points) on 16 vCPUs (Intel Xeon), summing to 5.9 min.", "PBEsol+U single point, 2 runs (8 atoms, 2×2×2 k-mesh, spin-polarised): 9 to 13 s each on 4 vCPUs (Intel Xeon).", "PBEsol+U search for the lowest filling of the orbitals (8 atoms, 2×2×2 k-mesh, spin-polarised, light settings): 38 s on 4 vCPUs (Intel Xeon).", "r²SCAN+U+rVV10 single point with independent-particle optics (8 atoms, 256 k-points, 126 bands, k·p interpolation between the k-points, spin-polarised): 95 s on 16 vCPUs (Intel Xeon).", "r²SCAN+U+rVV10 single point with independent-particle optics (8 atoms, 256 k-points, 1 k-point for the optics, 17 empty bands, spin-polarised): 3.9 min on 16 vCPUs (Intel Xeon).", "Together these used 3.1 vCPU-hours."]}}